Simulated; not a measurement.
{"conductor": "PtAl2 (fluorite)", "space_group": "Fm-3m (225)", "shape": "a free-standing (100) film with both faces ending in Al", "atoms_in_the_bare_cut's_repeat": "Al4Pt", "nominal_thickness_nm_at_r²SCAN's_lattice": 0.49, "series": ["The (100) films of PtAl2 (fluorite) with both faces ending in Al"], "about": "The ballistic conductance counts the channels that are open along the current, with the atoms at rest. It's the most that this perfect periodic structure could pass, with ideal contacts, and isn't a resistivity: a real line conducts far less once it's longer than a mean free path, and roughness can scatter its surface's states most.", "method": "Plane-wave PAW DFT in VASP, in r²SCAN, PBEsol, RPBE and PBEsol+SOC, at 450 eV, with the datasets Al and Pt, about 15 Å of vacuum and no dipole correction. The structure is r²SCAN's, and in PBEsol and RPBE it's scaled evenly to that method's own bulk volume, without being relaxed again. PBEsol+SOC adds spin–orbit coupling to PBEsol's converged potential, without further self-consistency. The self-consistent run, which gives the work function, has a Gaussian smearing of 0.06 eV, and k-points that span 60 Å or more. In its fixed potential we took the bands and their slopes at 177 k-points in r²SCAN, on a mesh that is 2 times as fine near the Fermi level. Our own script then continued each level linearly across its cell of that mesh, found the chemical potential at 300 K, and averaged the number of open channels over the electrons' energies. The bulk's values are calculated likewise, along the same direction. The nominal thickness is that of a layer that holds the conductor's atoms at the bulk's mean volume for an atom. The excess energy is at 0 K, over as much of the bulk crystal as its atoms make, with the rest as Al metal. That is a lower bound, as the conductor may form a richer compound before it can stand beside that element. 1 fΩ m² is 10⁻¹⁵ Ω m², and one quantum is 77.5 µS.", "structure_found_by": "It's a flat cut through the crystal. It keeps r²SCAN's bulk lattice along its plane, in the shortest repeat. PBEsol relaxed all its atoms, both as cut and from a shaken start with no symmetry. The shaken one ended no lower, to within 4 meV, so r²SCAN then relaxed the other. Longer repeats and other packings weren't searched, so it needn't be the lowest form, and a real film might reconstruct or break up. r²SCAN's relaxation has 0.1 eV of smearing, and k-points that span 40 Å or more. With those it also tried a start with parallel moments. No moment of 0.1 μB stayed that lowers the cell by 3 meV, so the final runs start with no spin.", "tests": "Our sums gave free electrons' exact conductance within 1% in one, two and three dimensions, but they can miscount at a node or a small gap, usually upwards, unless the mesh there is very fine. Several metals' bulk conductances are within about 1% of those that a second code, our DFT code, gave by another method, and CoSi's and CuAl2's within 3%. A finer mesh moved most tested bulks' by at most about 1%. In seven films, of Cu, Ru, Mo, NiAl, MoP, CoSi and NbAs, a cutoff of 600 eV, 5 Å more vacuum, denser k-points or a finer mesh for the bands moved r²SCAN's conductance by at most 1.1%, its excess energy by 0.4% and its work function by 0.03 eV (0.7%). ", "lab_check": "The conductance hasn't been checked against measurements. The work functions missed our check, on 24 clean faces of ten elements, in films of 1.5 nm or more, against Derry, Kern and Worth's recommended values (as arXiv:1902.07811 quotes them). On average r²SCAN's were 0.28 eV (5.9%) off, PBEsol's 0.20 eV (4.2%) and RPBE's 0.41 eV (8.7%), mostly too low, where our mark was 5%. Their changes between faces were 38 to 43% off, against a mark of 35%, though about 89% had the right sign.", "doubts": ["Some of these results are doubtful; see the notes after them."], "results": {"r²SCAN": {"ballistic_conductance_along": {"[011]": {"in_quanta_of_2e2_over_h_per_nm_of_width": 4.44, "per_area_of_the_cross_section_per_fOhm_m2": 0.699, "the_bulk's_per_fOhm_m2": 0.89, "over_the_bulk's": 0.786, "quanta_with_the_chemical_potential_shifted_by_eV": {"-0.2": 4.45, "-0.1": 4.45, "+0.1": 4.32, "+0.2": 4.18}, "conductivity_over_the_bulk's_if_all_states_had_one_lifetime": 0.732}, "[001]": {"in_quanta_of_2e2_over_h_per_nm_of_width": 4.63, "per_area_of_the_cross_section_per_fOhm_m2": 0.73, "the_bulk's_per_fOhm_m2": 0.921, "over_the_bulk's": 0.793, "quanta_with_the_chemical_potential_shifted_by_eV": {"-0.2": 4.65, "-0.1": 4.66, "+0.1": 4.47, "+0.2": 4.32}, "conductivity_over_the_bulk's_if_all_states_had_one_lifetime": 0.732}}, "density_of_states_at_the_chemical_potential_per_eV_and_atom_of_the_conductor": 0.295, "the_bulk's_density_of_states": 0.376, "work_function_eV": 4.33, "excess_energy_eV_per_atom": 0.64, "excess_energy_per_nominal_surface_J_m2": 1.47}, "PBEsol": {"lengths_scaled_by": 0.9993, "ballistic_conductance_along": {"[011]": {"in_quanta_of_2e2_over_h_per_nm_of_width": 4.77, "per_area_of_the_cross_section_per_fOhm_m2": 0.752, "the_bulk's_per_fOhm_m2": 0.89, "over_the_bulk's": 0.845, "quanta_with_the_chemical_potential_shifted_by_eV": {"-0.2": 4.75, "-0.1": 4.74, "+0.1": 4.59, "+0.2": 4.7}, "conductivity_over_the_bulk's_if_all_states_had_one_lifetime": 0.777}, "[001]": {"in_quanta_of_2e2_over_h_per_nm_of_width": 4.86, "per_area_of_the_cross_section_per_fOhm_m2": 0.766, "the_bulk's_per_fOhm_m2": 0.922, "over_the_bulk's": 0.831, "quanta_with_the_chemical_potential_shifted_by_eV": {"-0.2": 4.85, "-0.1": 4.87, "+0.1": 4.7, "+0.2": 4.81}, "conductivity_over_the_bulk's_if_all_states_had_one_lifetime": 0.777}}, "density_of_states_at_the_chemical_potential_per_eV_and_atom_of_the_conductor": 0.323, "the_bulk's_density_of_states": 0.392, "work_function_eV": 4.34, "excess_energy_eV_per_atom": 0.641, "excess_energy_per_nominal_surface_J_m2": 1.48}, "RPBE": {"lengths_scaled_by": 1.0129, "ballistic_conductance_along": {"[011]": {"in_quanta_of_2e2_over_h_per_nm_of_width": 4.89, "per_area_of_the_cross_section_per_fOhm_m2": 0.76, "the_bulk's_per_fOhm_m2": 0.865, "over_the_bulk's": 0.878, "quanta_with_the_chemical_potential_shifted_by_eV": {"-0.2": 4.9, "-0.1": 4.91, "+0.1": 4.72, "+0.2": 4.6}, "conductivity_over_the_bulk's_if_all_states_had_one_lifetime": 0.824}, "[001]": {"in_quanta_of_2e2_over_h_per_nm_of_width": 4.94, "per_area_of_the_cross_section_per_fOhm_m2": 0.768, "the_bulk's_per_fOhm_m2": 0.899, "over_the_bulk's": 0.855, "quanta_with_the_chemical_potential_shifted_by_eV": {"-0.2": 4.89, "-0.1": 4.98, "+0.1": 4.77, "+0.2": 4.69}, "conductivity_over_the_bulk's_if_all_states_had_one_lifetime": 0.824}}, "density_of_states_at_the_chemical_potential_per_eV_and_atom_of_the_conductor": 0.329, "the_bulk's_density_of_states": 0.403, "work_function_eV": 4.24, "excess_energy_eV_per_atom": 0.561, "excess_energy_per_nominal_surface_J_m2": 1.26}, "PBEsol+SOC": {"lengths_scaled_by": 0.9993, "ballistic_conductance_along": {"[011]": {"in_quanta_of_2e2_over_h_per_nm_of_width": 4.56, "per_area_of_the_cross_section_per_fOhm_m2": 0.719, "the_bulk's_per_fOhm_m2": 0.857, "over_the_bulk's": 0.84, "quanta_with_the_chemical_potential_shifted_by_eV": {"-0.2": 4.42, "-0.1": 4.51, "+0.1": 4.38, "+0.2": 4.22}, "conductivity_over_the_bulk's_if_all_states_had_one_lifetime": 0.784}, "[001]": {"in_quanta_of_2e2_over_h_per_nm_of_width": 4.73, "per_area_of_the_cross_section_per_fOhm_m2": 0.746, "the_bulk's_per_fOhm_m2": 0.869, "over_the_bulk's": 0.858, "quanta_with_the_chemical_potential_shifted_by_eV": {"-0.2": 4.63, "-0.1": 4.73, "+0.1": 4.54, "+0.2": 4.37}, "conductivity_over_the_bulk's_if_all_states_had_one_lifetime": 0.784}}, "density_of_states_at_the_chemical_potential_per_eV_and_atom_of_the_conductor": 0.332, "the_bulk's_density_of_states": 0.395}}, "agreement_on_the_conductance_per_area": {"[011]": {"range_across_methods_as_percent_of_their_mean": 8, "it_is": "below the bulk's in every method"}, "[001]": {"range_across_methods_as_percent_of_their_mean": 5, "it_is": "below the bulk's in every method"}}, "inside_the_film": {"about": "In r²SCAN. The shares of the conductance along [011] weigh each state by its projections on the atoms' spheres, which favour d orbitals.", "layers": 3, "spacings_of_the_top_layers_in_the_bulk_and_here_A": [[1.475, 1.421], [1.475, 1.421]], "percent_of_the_conductance_by_layer_from_the_top": [["Al2", 27.1], ["Pt", 45.8], ["Al2", 27.1]]}, "structure_in_r²SCAN": {"repeat_A": [[4.172, 0.0, 0.0], [0.0, 4.172, 0.0]], "currents'_directions": {"[011]": [1.0, 0.0, 0.0], "[001]": [0.707, 0.707, 0.0]}, "atoms_A": [["Al", 2.086, 0.0, 7.579], ["Al", 4.172, 2.086, 7.579], ["Pt", 4.172, 0.0, 9.0], ["Al", 4.172, 2.086, 10.421], ["Al", 2.086, 0.0, 10.421]]}, "notes_on_the_results": {"doubts": ["In r²SCAN the chemical potential is over 0.05 eV from the self-consistent run's Fermi level, so that run's k-points or smearing may be too coarse, and the work function may be as far off."]}, "run_times": ["r²SCAN relaxation of a bulk crystal, in VASP, 4 runs (1 to 3 atoms): 12 to 54 s each on 16 vCPUs (AMD EPYC, Intel Xeon).", "r²SCAN bands of a bulk crystal, in VASP (3 atoms): 103 s on 32 vCPUs (Intel Xeon).", "PBEsol relaxation of a bulk crystal, in VASP, 4 runs (1 to 3 atoms): 6 to 24 s each on 16 vCPUs (AMD EPYC, Intel Xeon).", "PBEsol bands of a bulk crystal, in VASP (3 atoms): 41 s on 32 vCPUs (AMD EPYC).", "RPBE relaxation of a bulk crystal, in VASP, 4 runs (1 to 3 atoms): 6 to 19 s each on 16 vCPUs (AMD EPYC, Intel Xeon).", "RPBE bands of a bulk crystal, in VASP (3 atoms): 67 s on 32 vCPUs (AMD EPYC).", "PBEsol bands with spin–orbit coupling of a bulk crystal, in VASP (3 atoms): 295 s on 32 vCPUs (Intel Xeon).", "PBEsol relaxation of a film, in VASP, 2 runs (5 atoms): 17 to 131 s each on 16 vCPUs (AMD EPYC, Intel Xeon).", "r²SCAN relaxation of a film, in VASP (5 atoms): 51 s on 16 vCPUs (AMD EPYC).", "r²SCAN single point of a film, in VASP (5 atoms): 151 s on 16 vCPUs (AMD EPYC).", "r²SCAN bands of a film, in VASP (5 atoms): 349 s on 16 vCPUs (Intel Xeon).", "r²SCAN single point of a bulk crystal, in VASP, 2 runs (1 to 3 atoms): 20 to 68 s each on 16 vCPUs (AMD EPYC, Intel Xeon).", "PBEsol bands of a film, in VASP (5 atoms): 174 s on 16 vCPUs (AMD EPYC).", "PBEsol single point of a bulk crystal, in VASP, 2 runs (1 to 3 atoms): 5 to 23 s each on 16 vCPUs (AMD EPYC, Intel Xeon).", "RPBE bands of a film, in VASP (5 atoms): 154 s on 16 vCPUs (AMD EPYC).", "RPBE single point of a bulk crystal, in VASP, 2 runs (1 to 3 atoms): 37 s each on 16 vCPUs (AMD EPYC).", "PBEsol bands with spin–orbit coupling of a film, in VASP (5 atoms): 431 s on 16 vCPUs (Intel Xeon)."]}